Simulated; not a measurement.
{"formula": "SrCaZn2Ga2", "space_group": "P-3m1", "property": "Bader charges", "method": {"name": "r²SCAN, with Bader's analysis of the density", "program": "our DFT code", "known_error": "In our tests on over 100 crystals, our DFT code's and VASP's mean charges of an element differed by 0.01 e in the median, and by about 0.3 e at most, in perchlorates, where our DFT code's match a calculation with all the electrons."}, "notes": ["A Bader charge is not an oxidation state: in a salt it's usually smaller, and in an alloy it also counts how the atoms share the space.", "Our own script averages the atoms' charges, and gives any maximum of the density on a bond between two like atoms of a non-metal or metalloid to those atoms.", "Electrons between the atoms, as in an electride, count as an atom's unless the density has a maximum there."], "values": {"mean_charges_e": {"Sr": 1.37, "Ca": 1.32, "Zn": -0.52, "Ga": -0.82}, "mean_basin_volumes_Å3": {"Sr": 21.1, "Ca": 13.3, "Zn": 23.2, "Ga": 27.4}}, "structure": {"cell": {"a": 4.532, "c": 7.626}, "sites": [["Sr", "1a", 0, 0, 0], ["Ca", "1b", 0, 0, 0.5], ["Zn", "2d", "1/3", "2/3", 0.2943], ["Ga", "2d", "1/3", "2/3", 0.71]], "relaxed_in": "r²SCAN", "starting_structure": "a calculated one from the Alexandria database"}, "ground_state": {"method": "r²SCAN", "program": "our DFT code", "energy_above_hull_meV_per_atom": 0, "magnetic_order": "none"}, "run_times": {"this_property": ["Our DFT code, r²SCAN single point with Bader charges (6 atoms, 847 k-points): 18 s on 4 vCPUs (AMD EPYC)."]}}